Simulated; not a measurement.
{"formula": "CaLaNiZn", "space_group": "Amm2", "property": "relaxed structure and formation energy", "method": {"name": "r²SCAN", "program": "dft", "known_error": "On alloys and other crystals with few anions or none in our tests, it missed measured formation enthalpies by 0.05 eV per atom and volumes by 1.5% on average. Its competing phases and elements may have used any of our builds. Put on one zero, their energies agreed within 0.13 meV per atom in nine of ten, but about one magnetic run in fifty ended in another state."}, "notes": ["A learned potential took the relaxation's first steps, and DFT finished it. No distortion of lower symmetry was looked for, except any that an order of spins or orbitals brings, so the crystal may be unstable against one.", "The hull is built from a list of measured and predicted phases of these elements, in the same method. Most of those were relaxed by a learned potential and then loosely by DFT, which in a few left the potential's cell as it was.", "In our tests the cohesive energies of 22 transition metals missed by 0.4 eV per atom on average, and a compound carries its elements' errors in proportion.", "The states at the Fermi level are averaged over about 0.1 eV.", "Our list of phases has no other structure of this formula, so none was compared."], "structure": {"cell": {"a": 4.009, "b": 4.054, "c": 12.005}, "sites": [["Ca", "2a", 0, 0, 0], ["La", "2b", 0.5, 0, 0.2812], ["Ni", "2a", 0, 0, 0.7185], ["Zn", "2b", 0.5, 0, 0.5838]], "relaxed_in": "r²SCAN", "before_relaxation": {"source": "a calculated one from the Alexandria database", "space_group": "Amm2", "cell": {"a": 4.034, "b": 4.102, "c": 11.944}, "sites": [["Ca", "2a", 0, 0, 0], ["La", "2b", 0.5, 0, 0.2833], ["Ni", "2a", 0, 0, 0.7236], ["Zn", "2b", 0.5, 0, 0.5838]]}}, "values": {"formation_energy_eV_per_atom": -0.232, "energy_above_hull_meV_per_atom": 41, "cohesive_energy_eV_per_atom": 3.27, "band_gap_eV": 0.0, "states_at_fermi_level_per_eV_per_atom": 0.59, "unenhanced_sommerfeld_coefficient_mJ_per_K2_per_mol_of_atoms": 1.4, "density_g_per_cm3": 5.16, "volume_Å3_per_atom": 24.39, "magnetic_order": "none", "dimensions_of_bonding": 3, "is_polar": true, "nearest_neighbours_Å": {"Ni–Zn": 2.57, "La–Ni": 2.95, "Ca–Zn": 3.02}, "neighbours": {"Ca": "4 Zn at 3.02 Å, 3 Ni (2 at 3.31 and 1 at 3.38 Å) and 6 La (4 at 3.88 and 2 at 3.93 Å)", "La": "4 Ni at 2.95 Å, 3 Zn (2 at 3.12 and 1 at 3.63 Å), 6 Ca (4 at 3.88 and 2 at 3.93 Å) and 4 La (2 at 4.01 and 2 at 4.05 Å)", "Ni": "2 Zn at 2.57 Å (102° apart), 4 La at 2.95 Å and 3 Ca (2 at 3.31 and 1 at 3.38 Å)", "Zn": "2 Ni at 2.57 Å (102° apart), 4 Ca at 3.02 Å and 3 La (2 at 3.12 and 1 at 3.63 Å)"}, "lowest_mixture_of_other_formulas": [{"formula": "La3Ni4Zn2", "space_group": "C2/m", "share_of_atoms": 0.562, "formation_energy_eV_per_atom": -0.342, "structure_is_from": "OQMD"}, {"formula": "CaLaZn2", "space_group": "Fm-3m", "share_of_atoms": 0.25, "formation_energy_eV_per_atom": -0.322, "structure_is_from": "the Materials Project"}, {"formula": "Ca", "share_of_atoms": 0.188}], "energy_above_that_mixture_meV_per_atom": 41}, "notes_on_the_results": {"notes": ["The formation energy is relative to fcc Ca, double hcp La, ferromagnetic fcc Ni and hcp Zn.", "No lower state came from starting with parallel spins."]}, "run_times": {"relaxation_and_ground_state": ["The learned potential PET-OMat, first guess at the structure, which DFT may not use (4 atoms): 10 s on 4 vCPUs (AMD EPYC).", "r²SCAN single point, 4 runs (4 atoms): from 8 s (336 k-points, light settings) to 17 s (336 k-points, spin-polarised, light settings) on 4 vCPUs (AMD EPYC), summing to 52 s.", "r²SCAN relaxation (4 atoms, 400 k-points, 6 steps): 24 s on 4 vCPUs (AMD EPYC).", "r²SCAN relaxation (4 atoms, 2,112 k-points, 5 steps): 25 s on 16 vCPUs (AMD EPYC).", "r²SCAN single point with band energies (4 atoms, 480 k-points, bands at 358 k-points): 25 s on 4 vCPUs (AMD EPYC).", "Together these used 14 vCPU-minutes."]}}